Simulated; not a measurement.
{"formula": "Ba5PtSb2", "space_group": "Pnma", "property": "band gap", "method": {"name": "HSE06, without phonons or spin–orbit coupling", "program": "dft", "known_error": "In our tests HSE06 closed several narrow gaps, of up to 0.3 eV, and an optical one of 0.75 eV. A zero can also be false where the real crystal has a lower symmetry."}, "caution": "The crystal's structure or ground state is in some doubt; see the notes after the results.", "structure": {"cell": {"a": 13.669, "b": 10.268, "c": 8.851}, "sites": [["Ba", "4c", 0.0013, 0.25, 0.04], ["Ba", "4c", 0.199, 0.25, 0.6277], ["Ba", "4c", 0.2924, 0.25, 0.1471], ["Ba", "8d", 0.0751, 0.5233, 0.3102], ["Pt", "4c", 0.0113, 0.25, 0.4373], ["Sb", "8d", 0.1684, 0.0058, 0.9207]], "relaxed_in": "r²SCAN+rVV10", "starting_structure": "a guess, made by putting other elements into another crystal's structure, and relaxing or resizing it with learned potentials"}, "values": {"band_gap_eV": 0.0}, "ground_state": {"method": "r²SCAN+rVV10", "program": "dft", "energy_above_hull_meV_per_atom": 0, "band_gap_eV": 0.0, "band_gap_with_spin_orbit_eV": 0.0, "magnetic_order": "ferromagnetic", "kind_of_order_is_decided_in_this_method": false}, "notes_on_the_results": {"notes": ["Neither spin has a gap at the Fermi level in HSE06.", "The remaining notes are on the crystal's structure and ground state.", "The magnetic order is undecided, since the lowest states are too close to rank with confidence. DFT often gives a metal weak moments that the real one lacks, so this one's may not be real."]}, "run_times": {"this_property": ["HSE06 single point with band energies (32 atoms, 4 k-points, bands at 9 k-points, spin-polarised): 4.9 min on 32 vCPUs (Intel Xeon)."]}}